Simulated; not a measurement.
{"formula": "Hf6PtAl2", "space_group": "P-62m", "property": "electron–phonon coupling and superconductivity", "method": {"name": "Harmonic phonons and their coupling to the electrons by linear response in PBEsol, with spin–orbit coupling, and then the isotropic Eliashberg equations, with an assumed μ* of 0.13, the conventional value (arXiv:cond-mat/9604124), which we take at the phonons' root mean square energy", "program": "dft", "known_error": "In our tests on 11 heavy superconductors it gave 0.4 to 3.4 times the measured transition temperatures, and typically 0.8 times."}, "notes": ["The mesh of phonons stands for a supercell 13 Å wide. The electrons' smearing of 0.4 eV, with which the phonons were calculated, can hide a weak charge-density wave. For the sums over the Fermi surface, the phonons and their coupling were interpolated onto a much denser mesh.", "Our own script gets the gap at 0 K, which is Δ and not 2Δ, from the isotropic transition by Mitrović's fit, the coherence length from that gap, and the penetration depth from λ and the plasma energy, as means over directions for a crystal without defects.", "It's in PBEsol since we don't run r²SCAN's linear response with spin–orbit coupling."], "caution": "Some of these results are doubtful; see the notes after them.", "structure": {"cell": {"a": 7.919, "c": 3.34}, "sites": [["Hf", "3f", 0.3988, 0, 0], ["Hf", "3g", 0.7331, 0, 0.5], ["Pt", "1a", 0, 0, 0], ["Al", "2d", "1/3", "2/3", 0.5]], "relaxed_in": "r²SCAN", "starting_structure": "a calculated one from the Materials Project"}, "values": {"electron_phonon_coupling_lambda": 0.98, "lambda_by_the_element_that_moves": {"Hf": 0.81, "Pt": 0.12, "Al": 0.05}, "three_lowest_branches_share_of_lambda_percent": 56, "most_strongly_coupled_share_of_the_zone_that_gives_half_of_lambda_percent": 21, "superconducting_temperature_K": 4.6, "superconducting_temperature_at_other_mu_star_K": {"0.10": 5.6, "0.16": 3.7}, "superconducting_temperature_anisotropic_K": 5.6, "superconducting_temperature_by_mcmillans_formula_K": 4.9, "superconducting_temperature_by_allen_and_dynes_formula_K": 5.2, "superconducting_gap_meV": 0.75, "gap_spread_percent": 89, "london_penetration_depth_nm": 76, "coherence_length_nm": 47, "sommerfeld_coefficient_with_phonon_enhancement_mJ_per_K2_per_mol_of_formula_units": 39, "states_of_both_spins_at_fermi_level_per_eV_per_atom": 0.92, "plasma_energy_eV": 3.7, "root_mean_square_fermi_speed_1e6_m_per_s": 0.33, "coupling_weighted_logarithmic_mean_phonon_energy_meV": 7.3, "coupling_weighted_root_mean_square_phonon_energy_meV": 11, "lambda_times_mean_square_phonon_energy_meV2": 120, "phonon_energy_below_which_half_of_lambda_lies_meV": 6.9, "highest_phonon_energy_meV": 39}, "ground_state": {"method": "r²SCAN", "program": "dft", "energy_above_hull_meV_per_atom": 0, "magnetic_order": "none"}, "notes_on_the_results": {"notes": ["A separate calculation in r²SCAN, without spin–orbit coupling, found an imaginary harmonic phonon, of 3.6i meV. So the crystal may distort, or its softest phonons may depend much on the method or the meshes, and these values may be well off.", "The values aren't for the structure given, but for the one to which it relaxes again in PBEsol without spin–orbit coupling, where its volume is 2.3% smaller.", "The density of states is averaged over much less than 0.1 eV, and a mean over that range differs from it.", "The anisotropic transition temperature is from equations that let the gap vary over the Fermi surface, and follow the density of states away from the Fermi level. At a quarter of that temperature, the middle 90% of the states at the Fermi level have gaps of 0.48 to 1.22 meV, a spread of 89% of their mean.", "With an eighth of the points on the mesh for the Fermi surface, λ comes out 2% higher, and the transition 0.2 K higher. The density of states on the mesh for the Fermi surface is 6% above the converged one, so λ is probably about as much too high. The figure that is given for the states at the Fermi level is the converged one, and not the mesh's. There were 2 runs, in which the phonons' mesh, the k-points and the Fermi surface's mesh stood for supercells of the following widths. At 13, 40 and 92 Å, the Fermi surface wasn't well resolved, and λ was 0.98. The run at 13, 40 and 132 Å gave this result. The phonons' own mesh wasn't refined."]}, "run_times": {"this_property": ["PBEsol single point, 2 runs (9 atoms): 7 s (63 k-points) and 43 s (735 k-points) on 4 vCPUs.", "PBEsol relaxation (9 atoms, 275 k-points, 6 steps): 28 s on 4 vCPUs (AMD EPYC).", "PBEsol relaxation (9 atoms, 735 k-points, 4 steps): 11 s on 16 vCPUs (AMD EPYC).", "PBEsol+SOC DFPT electron–phonon coupling with its ground state, Boltzmann resistivity and Eliashberg equations, 2 runs (9 atoms, 432 k-points, 16-point q-mesh): 80 min (5,488-point fine k- and q-mesh) and 89 min (16,000-point fine k- and q-mesh) on 60 vCPUs (Intel Xeon).", "Together these used 169 vCPU-hours."]}}